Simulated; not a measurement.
{"formula": "LaNi5As2", "space_group": "Immm", "property": "orbital make-up of the electronic states", "method": {"name": "r²SCAN, with Löwdin's projections of the states", "program": "our DFT code", "known_error": "In our tests on 61 crystals, our DFT code and VASP agreed within 0.05 eV on a centre and 1 point on a share nine times in ten, but another choice of orbitals often changes a share by 10 to 60% of itself, and typically moves a centre by 0.1 eV, or by 0.3 for an early metal's d and 0.7 for a metal's p."}, "notes": ["Our DFT code projects the states on free atoms' orbitals, made orthogonal by Löwdin's method, and our own script averages over energy, so counts and shares are approximate.", "A shell's centre is the mean energy of the middle 80% of its filled states, over all its element's atoms, and its marks are the means around their 10% and 90% points. Its count includes its share of the bonds, so a formally empty shell has one too.", "Energies are from the Fermi level, and states are counted down to −12 eV, or −17 for La 5d, As 4s and As 4p. A shell may have gaps between its marks, so its centre is a mean and needn't be a level. Weight in a distant band can pull a mark far out, and the centre too.", "Densities of states are of both spins, and are converged to about 5%, except beside narrow peaks and in dips. Those at the Fermi level are averaged over about 0.1 eV, so beside a steep edge they take in its tail.", "The rest of the states lies in shells that aren't named, such as most elements' outer s, or in no orbital, as between the atoms. Most metals' empty p shells aren't projected on, so their neighbours' counts and shares take in part of that weight.", "The d shell of La is wide enough to take in part of the neighbours' states, so its weight in the filled states and at the Fermi level can be too high.", "The f shell of La is empty in the free atom, so its count is mixed in from other states, and its weight in the filled states and at the Fermi level depends much on the projection."], "caution": "The crystal's structure or ground state is in some doubt; see the notes after the results.", "values": {"filled_shells": {"La 5d": {"electrons_per_atom": 2.4, "centre_eV": -2.95, "lower_mark_eV": null, "upper_mark_eV": -0.6}, "La 4f": {"electrons_per_atom": 0.2, "centre_eV": -1.93, "lower_mark_eV": -4.8, "upper_mark_eV": -0.4}, "Ni 3d": {"electrons_per_atom": 8.8, "centre_eV": -1.99, "lower_mark_eV": -3.7, "upper_mark_eV": -0.8}, "As 4s": {"electrons_per_atom": 1.5, "centre_eV": -12.36, "lower_mark_eV": -13.0, "upper_mark_eV": -8.0}, "As 4p": {"electrons_per_atom": 3.8, "centre_eV": -4.78, "lower_mark_eV": -6.6, "upper_mark_eV": -1.5}}, "states_at_the_fermi_level_per_eV_per_atom": 0.77, "mean_states_per_eV_per_atom_in_ranges_from_the_fermi_level": {"−1.5 to 0 eV": 1.37, "−0.3 to 0 eV": 0.66, "0 to 0.3 eV": 0.78, "0 to 1.5 eV": 0.49}, "shares_at_the_fermi_level_percent": {"Ni 3d": 70, "As 4p": 14, "La 5d": 6, "La 4f": 1, "As 4s": 1, "the rest": 8}, "states_at_the_fermi_level_per_eV_per_atom_of_its_element": {"La 5d": 0.4, "La 4f": 0.077, "Ni 3d": 0.86, "As 4s": 0.028, "As 4p": 0.42}}, "structure": {"cell": {"a": 3.87, "b": 6.542, "c": 9.237}, "sites": [["La", "2a", 0, 0, 0], ["Ni", "2d", 0.5, 0, 0.5], ["Ni", "8l", 0, 0.1835, 0.3581], ["As", "4j", 0.5, 0, 0.256]], "relaxed_in": "r²SCAN", "starting_structure": "a calculated one from the Alexandria database"}, "ground_state": {"method": "r²SCAN", "program": "our DFT code", "energy_above_hull_meV_per_atom": 95, "magnetic_order": "ferromagnetic", "kind_of_order_is_decided_in_this_method": false}, "notes_on_the_results": {"notes": ["Part of La 5d lies far down, among the s bands, which pull its lower mark down to −8.4 eV, so that isn't given as a value.", "Within 1.5 eV of the Fermi level the density of states, per eV and atom and averaged over about 0.1 eV, is highest (2.66) at the lower end of that range. Within 1.5 eV of the Fermi level it is lowest (0.28) at the upper end of that range.", "The remaining notes are on the crystal's structure and ground state.", "The magnetic order is undecided, since the lowest states are too close to rank with confidence. DFT often gives a metal weak moments that the real one lacks, so this one's may not be real."]}, "run_times": {"this_property": ["Our DFT code, r²SCAN single point with density of states (8 atoms, 11×11×11 k-mesh, 20×20×20 k-mesh for the density of states, spin-polarised): 2.2 min on 16 vCPUs (AMD EPYC)."]}}